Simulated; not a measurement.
{"formula": "MgSnO3", "space_group": "R3c", "property": "point defect", "of": {"defect": "N on O's site"}, "method": {"name": "HSE06 supercell at one k-point, with the atoms held where r²SCAN left them after a search in PBEsol, and corrected for its size", "program": "VASP 6.6.1, with our DFT code for the band gap and the permittivities, and pydefect 0.10.1 for the correction", "known_error": "Only two deep acceptors' levels were checked, which were 0.06 and 0.13 eV deeper than measured."}, "notes": ["Charges from +3 to −1 were calculated, in a supercell of 80 atoms whose images lie 10.5 Å apart. There, at one mean-value k-point, away from Γ, VASP relaxed 13 defect structures with PBEsol, and then, with r²SCAN, the best at each charge that the defect held. A relaxation stops, often at its first step in the second functional, once it is predicted to gain under 4 meV more in the first or 8 meV in the second, and that gain is counted. One that runs out of steps may have up to 50 meV left. The size correction (after Kumagai and Oba) uses a static permittivity of 9.7 to 12.4 by axis.", "Only the nearest neighbours are listed, so longer bonds may be left out.", "The remaining notes are on the crystal's structure and ground state.", "The gap in r²SCAN is typically 20 to 30% too narrow, by our tests."], "caution": "Some of these results are doubtful; see the notes after them.", "values": {"host_band_gap_eV": 4.14, "stable_charges": null, "transition_levels": [{"charges": "+3/+2", "above_valence_band_eV": 1.09, "below_conduction_band_eV": 3.06}, {"charges": "+2/0", "above_valence_band_eV": null, "below_conduction_band_eV": null}, {"charges": "0/-1", "above_valence_band_eV": 2.76, "below_conduction_band_eV": 1.39}]}, "structure": {"cell": {"a": 5.238, "c": 14.04}, "sites": [["Mg", "6a", 0, 0, 0], ["Sn", "6a", 0, 0, 0.2091], ["O", "18b", 0.0355, 0.3635, 0.2741]], "relaxed_in": "r²SCAN", "starting_structure": "a calculated one from the Alexandria database"}, "ground_state": {"method": "r²SCAN", "program": "our DFT code", "energy_above_hull_meV_per_atom": 6, "magnetic_order": "none"}, "notes_on_the_results": {"notes": ["VASP then ran HSE06 on five of the defect's structures and on the perfect cell, with the atoms held. Those are the states that were stable in r²SCAN or might become so, and the hybrid hasn't tested any other charge. The valence-band top is the perfect cell's highest level, moved by r²SCAN's step from its k-point to the true top, and the gap of 4.1 eV is HSE06's by our DFT code. These values leave out spin–orbit coupling, which hardly changes the ground state's gap.", "The study in r²SCAN has these doubts. The closed shell at a charge of +1 came out unstable beside a stable open one, from whose structure it wasn't started. So a lower form or spin of it may have been missed, and its energy and levels aren't settled. That charge may be the lowest in mid-gap, so the energy there isn't settled. The hybrid ran only on its structures, so a level beside a charge of +1 isn't settled here either.", "As the Fermi level rises through the gap, the defect's charge seems to go from +3 to +2, then 0, then −1. (+3/+2) lies 1.09 eV above the valence-band top and 3.06 eV below the conduction-band bottom. (+2/0) isn't settled, and came out 1.56 eV above the valence-band top and 2.59 eV below the conduction-band bottom. It takes more than one electron at once, but there the charge +1 lies 0.06 eV higher, so near that a negative U isn't shown. (0/−1) lies 2.76 eV above the valence-band top and 1.39 eV below the conduction-band bottom.", "Counting from the valence-band top, the study from r²SCAN's energies, in the same gap, has (+3/+2) at 0.92 eV; (+2/0) at 1.47 eV; (0/−1) at 2.83 eV. Not all of that study's levels are settled.", "At a charge of −1, it has 2 Sn at 2.00 to 2.06 Å and 2 Mg at 2.02 to 2.13 Å, where O had 2 Sn at 2.03 to 2.13 Å and 2 Mg at 2.04 to 2.18 Å. At a charge of 0, with one unpaired electron and 80% of the atoms' spin on one N, it has 2 Mg at 2.05 to 2.39 Å and 2 Sn at 2.07 to 2.13 Å, where O had 2 Sn at 2.03 to 2.13 Å and 2 Mg at 2.04 to 2.18 Å. At a charge of +2, with one unpaired electron and 66% of the atoms' spin on one N, it has 1 O at 1.38 Å, 1 Mg at 2.15 Å and 1 Sn at 2.19 Å, where O had 2 Sn at 2.03 to 2.13 Å and 2 Mg at 2.04 to 2.18 Å (of which 1 Mg is now 3.22 Å away and 1 Sn is now 2.34 Å away), and lies 1.0 Å off the site, and one O atom has moved 0.8 Å towards the defect's site. At a charge of +3, it has 2 O at 1.47 Å, where O had 2 Sn at 2.03 to 2.13 Å and 2 Mg at 2.04 to 2.18 Å (of which 2 Mg are now 2.24 to 3.48 Å away and 2 Sn are now 2.26 to 2.48 Å away), and lies 1.2 Å off the site, and one O atom has moved 0.8 Å towards the defect's site.", "HSE06 often makes so wide a gap too narrow, by a few tenths of an eV or, in the widest, by over 2 eV, so levels may lie further from one edge or both than is given, and one just inside the true gap may be missed."]}, "run_times": {"this_property": ["Our DFT code, r²SCAN single point (10 atoms, 108 k-points): 7 s on 4 vCPUs (AMD EPYC).", "Our DFT code, HSE06 single point with band energies (10 atoms, 4×4×4 k-mesh, bands at 2 k-points): 19 s on 16 vCPUs (AMD EPYC).", "Our DFT code, r²SCAN single point with band energies (10 atoms, 196 k-points, bands at 4 k-points): 9 s on 4 vCPUs (AMD EPYC).", "Our DFT code, r²SCAN DFPT Γ-point phonons, permittivity and Born charges with their ground state (10 atoms, 108 k-points, further k-points of its own for the field's response): 22 s on 16 vCPUs (AMD EPYC).", "pydefect, finite-size charge corrections, 18 runs: 2 to 3 s each on 4 vCPUs, summing to 40 s.", "Its runs, timed or not, include those on the perfect crystal, and the semilocal search for the defect's structures."]}}